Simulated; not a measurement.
{"series": "The B step (close-packed, with a triangular microfacet) on Ni(111)", "what_changes": "the terraces' width", "about": "These values are gathered from the members' own records, and the series may have further members that aren't given here. A pair of members is compared in the methods that have both. The methods disagree on it if two put it in opposite orders, each by more than any stated margin, and it's otherwise too close to tell if one is within that margin. Signs are counted likewise. A percentage is null where the mean size is within the margin. Agreement between methods doesn't show that they're right.", "quantities": [{"quantity": "the step's energy, in meV/Å", "methods_and_checks": ["Single points in VASP on PBEsol's structures, each stretched to the method's own bulk lattice, at 0 K and with no reconstruction. The slabs are about 18 Å thick, with 0.3 eV of smearing. The method missed our check against 13 measured step energies: r²SCAN+rVV10 was within 20% on Cu, Ag, Pt and Pb, but far off on TiN(111) and Nb(110). Its dipoles were 28% and 76% under two measured ones."], "members": [{"member": "4.9 Å, on (331)", "r²SCAN+rVV10": 171.7, "PBEsol": 173.7, "RPBE": 134.0, "LDA": 187.5}, {"member": "7.1 Å, on (221)", "r²SCAN+rVV10": 171.6, "PBEsol": 171.7, "RPBE": 132.6, "LDA": 184.6}, {"member": "9.2 Å, on (553)", "r²SCAN+rVV10": 172.1, "PBEsol": 170.7, "RPBE": 131.9, "LDA": 184.1}, {"member": "13.4 Å, on (775)", "r²SCAN+rVV10": 169.9, "PBEsol": 169.7, "RPBE": 130.5, "LDA": 182.8}], "agreement": {"margin": 3.0, "all methods": {"on_each_member's_sign": {"agree": 4, "disagree": 0}, "on_each_pair's_order": {"agree": 0, "disagree": 0, "too_close_to_tell": 6}}, "PBEsol against r²SCAN+rVV10": {"on_each_member's_sign": {"agree": 4, "disagree": 0}, "on_each_pair's_order": {"agree": 0, "disagree": 0, "too_close_to_tell": 6}, "mean_difference": 0.125, "mean_absolute_difference_as_percent_of_the_mean_size": 0.5, "mean_absolute_difference_in_changes_between_members_as_percent_of_their_mean_size": null}, "RPBE against r²SCAN+rVV10": {"on_each_member's_sign": {"agree": 4, "disagree": 0}, "on_each_pair's_order": {"agree": 0, "disagree": 0, "too_close_to_tell": 6}, "mean_difference": -39.1, "mean_absolute_difference_as_percent_of_the_mean_size": 22.8, "mean_absolute_difference_in_changes_between_members_as_percent_of_their_mean_size": null}, "LDA against r²SCAN+rVV10": {"on_each_member's_sign": {"agree": 4, "disagree": 0}, "on_each_pair's_order": {"agree": 0, "disagree": 0, "too_close_to_tell": 6}, "mean_difference": 13.4, "mean_absolute_difference_as_percent_of_the_mean_size": 7.8, "mean_absolute_difference_in_changes_between_members_as_percent_of_their_mean_size": null}}}, {"quantity": "the step's dipole, in debye for each period", "methods_and_checks": ["Single points in VASP on PBEsol's structures, each stretched to the method's own bulk lattice, at 0 K and with no reconstruction. The slabs are about 18 Å thick, with 0.3 eV of smearing. The method missed our check against 13 measured step energies: r²SCAN+rVV10 was within 20% on Cu, Ag, Pt and Pb, but far off on TiN(111) and Nb(110). Its dipoles were 28% and 76% under two measured ones."], "members": [{"member": "4.9 Å, on (331)", "r²SCAN+rVV10": 0.157, "PBEsol": 0.156, "RPBE": 0.145, "LDA": 0.15}, {"member": "7.1 Å, on (221)", "r²SCAN+rVV10": 0.158, "LDA": 0.156}, {"member": "9.2 Å, on (553)", "r²SCAN+rVV10": 0.158, "PBEsol": 0.165, "RPBE": 0.151}, {"member": "13.4 Å, on (775)", "r²SCAN+rVV10": 0.174, "PBEsol": 0.168, "RPBE": 0.153}], "agreement": {"margin": 0.02, "all methods": {"on_each_member's_sign": {"agree": 4, "disagree": 0}, "on_each_pair's_order": {"agree": 0, "disagree": 0, "too_close_to_tell": 4}}, "PBEsol against r²SCAN+rVV10": {"on_each_member's_sign": {"agree": 3, "disagree": 0}, "on_each_pair's_order": {"agree": 0, "disagree": 0, "too_close_to_tell": 3}, "mean_difference": 0.0, "mean_absolute_difference_as_percent_of_the_mean_size": 2.9, "mean_absolute_difference_in_changes_between_members_as_percent_of_their_mean_size": null}, "RPBE against r²SCAN+rVV10": {"on_each_member's_sign": {"agree": 3, "disagree": 0}, "on_each_pair's_order": {"agree": 0, "disagree": 0, "too_close_to_tell": 3}, "mean_difference": -0.0133, "mean_absolute_difference_as_percent_of_the_mean_size": 8.2, "mean_absolute_difference_in_changes_between_members_as_percent_of_their_mean_size": null}, "LDA against r²SCAN+rVV10": {"on_each_member's_sign": {"agree": 2, "disagree": 0}, "on_each_pair's_order": {"agree": 0, "disagree": 0, "too_close_to_tell": 1}, "mean_difference": -0.0045, "mean_absolute_difference_as_percent_of_the_mean_size": 2.9, "mean_absolute_difference_in_changes_between_members_as_percent_of_their_mean_size": null}}}]}